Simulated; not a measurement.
{"formula": "Mg2SiO4", "space_group": "P-3m1", "property": "phonon spectrum", "method": {"name": "harmonic phonons by finite displacements in r²SCAN", "program": "The DFT code for the forces and phonopy 4.13 for the interpolation, with our own scripts for the force constants and sums", "known_error": "In our tests of r²SCAN on insulators without moments, the highest optical frequency at Γ, without any longitudinal shift, was typically 1.3% from the measured one (91 crystals) and the entropy at 298 K 1.2% (62), with nine in ten within about 6 and 4%, but one soft polar mode was 30% too low."}, "notes": ["The force constants are from frozen waves at 6 distinct wavevectors, on a superlattice that is at least 11 Å across.", "The LO–TO splitting is from Born charges and ε∞ found by perturbation theory with r²SCAN.", "The optical frequencies at Γ are without the shift of the longitudinal modes.", "The sums over the modes are given whether or not the crystal survives to each temperature, and leave out anharmonicity and thermal expansion.", "An instability between the calculated wavevectors could be missed, as could a weak one to a uniform strain.", "The Debye temperature is that of a Debye spectrum with the same mean frequency, and can lie far from the usual one, which rests on the sound waves.", "The dispersion's lines are in the reciprocal axes of the conventional cell, and run from Γ up to the wave that doubles the primitive cell. A point with * is interpolated, which is least sure for the lowest branches, and can make a real mode imaginary. At ζ = 0 the longitudinal modes have their shift for that direction.", "The remaining notes are on the crystal's structure and ground state.", "A real form can lie above another if it is made at high pressure or temperature. DFT can also misrank two forms, as r²SCAN puts rutile above anatase, and hcp Co above bcc.", "The gap in r²SCAN is typically 20 to 30% too narrow, by our tests."], "structure": {"cell": {"a": 5.939, "c": 4.777}, "sites": [["Mg", "1a", 0, 0, 0], ["Mg", "3f", 0.5, 0, 0.5], ["Si", "2d", "1/3", "2/3", 0.073], ["O", "2d", "1/3", "2/3", 0.735], ["O", "6i", 0.1884, 0.8116, 0.2232]], "relaxed_in": "r²SCAN", "starting_structure": "a calculated one from the Materials Project"}, "values": {"has_imaginary_modes": false, "highest_frequency_cm-1": 1085, "optical_frequencies_at_gamma_cm-1": [154, 228, 228, 237, 252, 252, 271, 271, 285, 317, 331, 331, 370, 370, 375, 391, 391, 393, 393, 444, 456, 456, 491, 491, 511, 511, 514, 582, 582, 607, 614, 811, 820, 828, 828, 856, 856, 968, 982], "highest_longitudinal_frequency_at_gamma_cm-1": 1085, "frequencies_at_zone_boundary_cm-1": {"M": [96, 146, 170, 174, 209, 214, 220, 236, 255, 258, 283, 297, 323, 323, 350, 353, 359, 385, 395, 397, 439, 441, 448, 457, 461, 479, 485, 490, 491, 583, 588, 596, 604, 609, 810, 810, 816, 845, 872, 961, 969, 973], "A": [130, 170, 170, 172, 172, 181, 181, 242, 260, 260, 288, 333, 340, 340, 344, 358, 360, 360, 377, 377, 385, 412, 412, 466, 466, 471, 471, 535, 535, 550, 571, 578, 578, 662, 820, 829, 830, 830, 850, 850, 1001, 1074], "L": [159, 184, 188, 198, 202, 220, 221, 244, 249, 278, 282, 286, 309, 312, 329, 345, 361, 366, 383, 399, 408, 413, 432, 456, 481, 491, 492, 505, 516, 551, 553, 575, 599, 621, 814, 815, 832, 850, 881, 884, 1010, 1027]}, "dispersion_cm-1": {"(ζ, 0, 0)": {"ζ = 0": [0, 0, 0, 154, 228, 237, 252, 252, 252, 271, 285, 293, 317, 331, 332, 370, 370, 375, 391, 393, 393, 410, 444, 456, 466, 491, 509, 511, 514, 582, 582, 583, 607, 614, 811, 820, 828, 828, 856, 962, 968, 982], "ζ = 1/4*": [60, 81, 118, 169, 218, 222, 245, 247, 250, 271, 275, 308, 316, 320, 353, 359, 364, 367, 391, 394, 423, 433, 442, 453, 461, 490, 497, 501, 502, 582, 583, 594, 607, 610, 806, 817, 821, 838, 865, 961, 968, 978], "ζ = 1/2": [96, 146, 170, 174, 209, 214, 220, 236, 255, 258, 283, 297, 323, 323, 350, 353, 359, 385, 395, 397, 439, 441, 448, 457, 461, 479, 485, 490, 491, 583, 588, 596, 604, 609, 810, 810, 816, 845, 872, 961, 969, 973]}, "(ζ, ζ, 0)": {"ζ = 0": [0, 0, 0, 154, 228, 237, 252, 252, 252, 271, 285, 293, 317, 331, 332, 370, 370, 375, 391, 393, 393, 410, 444, 456, 466, 491, 509, 511, 514, 582, 582, 583, 607, 614, 811, 820, 828, 828, 856, 962, 968, 982], "ζ = 1/3*": [133, 168, 168, 178, 178, 217, 233, 233, 248, 264, 264, 296, 328, 336, 336, 339, 378, 378, 399, 419, 419, 437, 460, 460, 471, 473, 473, 485, 488, 581, 596, 596, 605, 605, 810, 810, 825, 856, 856, 960, 970, 970], "ζ = 1/2": [96, 146, 170, 174, 209, 214, 220, 236, 255, 258, 283, 297, 323, 323, 350, 353, 359, 385, 395, 397, 439, 441, 448, 457, 461, 479, 485, 490, 491, 583, 588, 596, 604, 609, 810, 810, 816, 845, 872, 961, 969, 973]}, "(0, 0, ζ)": {"ζ = 0": [0, 0, 0, 154, 228, 228, 248, 252, 252, 271, 271, 285, 317, 331, 331, 370, 370, 375, 391, 391, 393, 393, 456, 456, 491, 491, 506, 511, 511, 582, 582, 600, 607, 622, 811, 820, 828, 828, 856, 856, 968, 1085], "ζ = 1/4": [89, 89, 142, 176, 214, 214, 224, 224, 261, 262, 262, 304, 312, 334, 334, 365, 376, 376, 379, 379, 398, 398, 463, 463, 470, 483, 483, 521, 521, 564, 581, 581, 593, 649, 813, 828, 829, 829, 853, 853, 984, 1080], "ζ = 1/2": [130, 170, 170, 172, 172, 181, 181, 242, 260, 260, 288, 333, 340, 340, 344, 358, 360, 360, 377, 377, 385, 412, 412, 466, 466, 471, 471, 535, 535, 550, 571, 578, 578, 662, 820, 829, 830, 830, 850, 850, 1001, 1074]}}, "density_of_states": {"bin_width_cm-1": 100, "percent_of_modes": [1, 9, 17, 19, 19, 11, 4, 0, 13, 4, 2]}, "mean_frequency_cm-1": 468, "mean_frequency_by_element_cm-1": {"Mg": 325, "Si": 588, "O": 510}, "debye_temperature_of_the_mean_frequency_K": 898, "widest_gap_cm-1": 143, "branch_groups": [{"branches": 29, "range_cm-1": [0, 535], "kinetic_energy_percent": {"O": 52, "Mg": 38}}, {"branches": 5, "range_cm-1": [546, 662], "kinetic_energy_percent": {"O": 75, "Mg": 15, "Si": 10}}, {"branches": 8, "range_cm-1": [805, 1085], "kinetic_energy_percent": {"O": 65, "Si": 34}}], "zero_point_energy_meV_per_atom": 87.1, "vibrational_free_energy_meV_per_atom": {"50 K": 87, "100 K": 87, "200 K": 82, "298 K": 71, "600 K": 6, "1000 K": -132}, "vibrational_entropy_J_per_K_mol_atoms": {"50 K": 0.3, "100 K": 1.9, "200 K": 7.6, "298 K": 13.3, "600 K": 27.1, "1000 K": 38.9}, "isochoric_heat_capacity_J_per_K_mol_atoms": {"50 K": 0.9, "100 K": 4.6, "200 K": 12.0, "298 K": 16.6, "600 K": 22.1, "1000 K": 23.8}, "isochoric_specific_heat_at_298_K_J_per_g_K": 0.827, "mean_on_site_force_constant_N_per_m": {"Mg": 177, "Si": 736, "O": 294}, "rms_displacement_along_one_axis_at_298_K_Å": {"Mg": 0.075, "Si": 0.06, "O": 0.071}, "rms_displacement_along_one_axis_at_0_K_Å": {"Mg": 0.051, "Si": 0.04, "O": 0.052}, "rms_displacement_by_axis_at_298_K_Å": {"Mg": {"c": 0.071, "perpendicular to c": 0.078}, "Si": {"c": 0.051, "perpendicular to c": 0.064}, "O": {"c": 0.065, "perpendicular to c": 0.073}}}, "measured": ["Measured on Mg2SiO4 (Pnma): Debye temperature 760 K (298 K, from elastic constants, sound velocities).", "Measured on Mg2SiO4 (forsterite, Pnma): Debye temperature 766 K (from elastic constants, low-temperature limit).", "Measured on Mg2SiO4 (forsterite, Pnma): Debye temperature 757 K (from elastic constants, from room-temperature mean sound velocity).", "Measured on Mg2SiO4 (Pnma): heat capacity 117.4 J/(mol K) (295 K, corrected for uncombined MgO).", "Measured on Mg2SiO4 (Pnma): heat capacity 118.5 J/(mol K) (298.15 K, evaluated table of thermochemical data).", "Measured on Mg2SiO4 (Pnma): heat capacity 16.917 J/(K·mol of atoms) (298 K).", "Measured on Mg2SiO4 (spinel, Fd-3m): highest zone-centre phonon 837 cm⁻¹ (powder, micro-Raman).", "Measured on Mg2SiO4 (Fd-3m): highest zone-centre phonon 834 cm⁻¹ (Raman).", "Measured on Mg2SiO4 (forsterite, Pnma): standard entropy 95.2 J/(mol K) (298 K, calorimetry).", "Measured on Mg2SiO4 (forsterite, Pnma): standard entropy 13.6 J/(K·mol of atoms) (298 K, calorimetry).", "Measured on Mg2SiO4 (forsterite, Pnma): standard entropy 95.14 J/(mol K), or 13.59 J/(K·mol of atoms) (298 K)."], "ground_state": {"method": "r²SCAN", "program": "dft", "energy_above_hull_meV_per_atom": 66, "magnetic_order": "none"}, "notes_on_the_results": {"notes": ["The zone's boundary is listed only where a wave doubles the cell. The softest mode there has 48% of its kinetic energy on O, 32% on Mg and 20% on Si, and moves the atoms mostly perpendicular to c. Mg moves furthest.", "The remaining notes are on the crystal's structure and ground state.", "The crystal lies 66 meV per atom above another structure of this formula, a measured one (COD 9014297) in space group Pnma."]}, "run_times": {"this_property": ["r²SCAN single point, 15 runs (14 atoms, 128 k-points): 8 to 24 s each on 4 vCPUs (AMD EPYC), summing to 4.9 min.", "r²SCAN single point, 52 runs: from 12 s (28 atoms, 64 k-points) to 53 s (56 atoms, 32 k-points) on 16 vCPUs (AMD EPYC), summing to 18 min.", "r²SCAN DFPT permittivity and Born charges with their ground state (14 atoms, 80 k-points, further k-points of its own for the field's response): 7 s on 16 vCPUs (AMD EPYC).", "phonopy, phonon spectrum and thermal properties from given force constants (14 atoms): 4 s on 4 vCPUs (AMD EPYC).", "phonopy, phonon density of states from given force constants (14 atoms): 3 s on 4 vCPUs (AMD EPYC).", "phonopy, phonon dispersion from given force constants (14 atoms): 2 s on 4 vCPUs (AMD EPYC).", "Together these used 5.3 vCPU-hours."]}}